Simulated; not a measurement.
{"formula": "CaLaSn4", "space_group": "Cmcm", "property": "Mössbauer parameters", "of": {"nucleus": "119Sn"}, "method": {"name": "r²SCAN", "program": "dft", "known_error": "In our tests its isomer shifts missed 27 measured ones by 0.12 mm/s on average, and its splittings were typically a quarter off, and too large for tin(II)."}, "notes": ["The parameters are for atoms at rest. Velocities are for the γ ray of 23.87 keV. The splitting has the sign of eQVzz, for the excited level's tabulated quadrupole moment Q of −132 mb (Stone, IAEA, INDC(NDS)-0833, 2021). A site's number counts its element's sites in the structure's order.", "The isomer shift is against CaSnO₃ or SnO₂, from the density at the nucleus by a straight line that is fitted to the measured shifts of 27 sites. How well it ranks similar crystals hasn't been tested.", "Spin–orbit coupling is left out, which can move the gradients at and beside Sn. In our tests it moved some heavy elements' by next to nothing, and Bi's in Bi₂Se₃ by over half."], "values": {"sites": {"Sn1": {"isomer_shift_mm_per_s": 2.4, "quadrupole_splitting_mm_per_s": -1.49, "Vzz_1e21_V_per_m2": 17.2, "asymmetry": 0.54, "Vzz_axis": "at 41° to its shortest bond (to Sn)"}, "Sn2": {"isomer_shift_mm_per_s": 2.58, "quadrupole_splitting_mm_per_s": -1.49, "Vzz_1e21_V_per_m2": 17.9, "asymmetry": 0.14, "Vzz_axis": "along a"}, "Sn3": {"isomer_shift_mm_per_s": 2.22, "quadrupole_splitting_mm_per_s": -0.6, "Vzz_1e21_V_per_m2": 6.6, "asymmetry": 0.77, "Vzz_axis": "at 20° to its shortest bond (to Sn)"}}, "mean_isomer_shift_mm_per_s": 2.35}, "structure": {"cell": {"a": 4.88, "b": 21.511, "c": 6.741}, "sites": [["Ca", "4c", 0, 0.2719, 0.25], ["La", "4c", 0, 0.5762, 0.25], ["Sn", "4a", 0, 0, 0], ["Sn", "4c", 0, 0.4217, 0.25], ["Sn", "8f", 0, 0.1508, 0.526]], "relaxed_in": "r²SCAN", "starting_structure": "a calculated one from the Alexandria database"}, "ground_state": {"method": "r²SCAN", "program": "dft", "energy_above_hull_meV_per_atom": 81, "magnetic_order": "none"}, "notes_on_the_results": {"notes": ["By Löwdin's projections, Sn1's valence shell holds 1.50 s and 2.50 p electrons, of which the p orbital along the axis of Vzz holds 0.71 electrons, and the two across it 0.89 each on average; Sn2's valence shell holds 1.54 s and 2.43 p electrons, of which the p orbital along the axis of Vzz holds 0.67 electrons, and the two across it 0.88 each on average; Sn3's valence shell holds 1.49 s and 2.86 p electrons, of which the p orbital along the axis of Vzz holds 0.88 electrons, and the two across it 0.99 each on average. These counts move charge from anions to cations, so they compare only between sites with like neighbours, and to about 0.03 electron. In our tests such counts followed large changes of a gradient, but not always those of about 10%. In a few test crystals an s electron was worth about +3.6 mm/s of shift, and a p electron −0.4."]}, "run_times": {"this_property": ["r²SCAN single point with electric field gradients, 2 runs (12 atoms): 11 s (280 k-points) and 16 s (560 k-points) on 16 vCPUs (AMD EPYC).", "r²SCAN single point (12 atoms, 280 k-points): 14 s on 16 vCPUs (AMD EPYC).", "Together these used 11 vCPU-minutes."]}}